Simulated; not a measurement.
{"series": "Scattering at the faces of Cu (fcc), with an ordered layer of Co, with one on each of the face's smallest repeats", "what_changes": "the face", "about": "These values are gathered from the members' own records, and the series may have further members that aren't given here. A pair of members is compared in the methods that have both. The methods disagree on it if two put it in opposite orders, each by more than any stated margin, and it's otherwise too close to tell if one is within that margin. Signs are counted likewise. A percentage is null where the mean size is within the margin. Agreement between methods doesn't show that they're right.", "quantities": [{"quantity": "drift_lost", "methods_and_checks": ["Plane-wave PAW DFT in the DFT code gave the probabilities with which the face reflects each Bloch state at the Fermi level of a half-infinite crystal into each other one. Boltzmann's equation then gave what that costs a current along the face, with the crystal's own band velocities and one mean free path for all states. Nothing is fitted. Structures were relaxed in r²SCAN (with rVV10 under a sheet), in cells about 1 nm wide, but for steps and ordered layers. A learned potential first relaxed any defects and roughness, and annealed or melted any cover that was laid at random, which may have ordered. All methods share those structures. Faces and their endings were chosen by their geometry, and not by their energies. drift_lost is 0 for a face that keeps every electron's velocity along it, and 1 for a diffuse one, and it passes 1 where electrons are turned back. One minus it is the specularity that gives a thick film the same resistivity under Fuchs' boundary condition on this crystal's own Fermi surface. That isn't the one that the free-electron formula would fit, nor the share that keeps its wavevector. The added resistivity times the thickness is for one such face on a film that is much thicker than the mean free path, and doesn't depend on that path. Both are means over the current's directions in the face, unless one is named. A point defect's cross-section is the rise in drift_lost over the flat bare face's, times the area for each defect. The atoms are frozen. Left out are roughness on scales beyond the cell, any conduction by surface states or by a covering layer itself, collisions while an electron lingers at the face, and a thin film's own quantised bands. This method missed its lab check. The main method differed from 14 measured rises in resistivity of thin single-crystal films, of 6 elemental metals, by a factor of 1.8 on average (all too low), with a guessed roughness or cover and the other face diffuse. In the one magnet it was over fourfold too low. It differed from 12 measured effects of covering or roughening a face by a factor of 2.0 on average, and on differences between one metal's covers did hardly better than predicting none. Nearly all of those measurements are from one laboratory. No compound has a firm check. Earlier calculations of scattering at faces missed too. For adsorbates in eight small cells, a cutoff of 570 eV, a thicker slab and a denser self-consistent mesh each moved drift_lost by at most 1.5%, four times the summed k-points by at most 3% (but one bare face's by 7%), and a deeper and finer relaxation by at most 6%. Cells 1.5 times as wide moved it by at most 3% for four rough faces and by +13% for an oxidised one, and raised four lone adsorbates' cross-sections by 0 to 23%. A smearing of 0.2 eV can itself change a face's reflections. Quantum wave packets, in tight-binding models fitted to DFT, were run on wide unrelaxed films 4 to 10 nm thick, with a lifetime of 15 fs. Their rise over the bulk's resistivity was the following multiple of this model's for the same finite film: 1.07 to 1.4 for rough Cu(111) and Cu(100), 1.4 to 1.6 for rough Rh(111), 1.6 to 2.4 for rough Mo(100), 0.8 to 0.9 for flat Cu(111), 1.2 to 1.3 for flat Rh(111), and 1.6 to 1.9 for flat Mo(100). On flat Cu(100) they gave a rise of 2 to 4%, where this model gives under 0.5%."], "members": [{"member": "Cu(111)"}, {"member": "Cu(100)"}]}, {"quantity": "one face's added resistivity times the film's thickness, in µΩ cm nm", "methods_and_checks": ["Plane-wave PAW DFT in the DFT code gave the probabilities with which the face reflects each Bloch state at the Fermi level of a half-infinite crystal into each other one. Boltzmann's equation then gave what that costs a current along the face, with the crystal's own band velocities and one mean free path for all states. Nothing is fitted. Structures were relaxed in r²SCAN (with rVV10 under a sheet), in cells about 1 nm wide, but for steps and ordered layers. A learned potential first relaxed any defects and roughness, and annealed or melted any cover that was laid at random, which may have ordered. All methods share those structures. Faces and their endings were chosen by their geometry, and not by their energies. drift_lost is 0 for a face that keeps every electron's velocity along it, and 1 for a diffuse one, and it passes 1 where electrons are turned back. One minus it is the specularity that gives a thick film the same resistivity under Fuchs' boundary condition on this crystal's own Fermi surface. That isn't the one that the free-electron formula would fit, nor the share that keeps its wavevector. The added resistivity times the thickness is for one such face on a film that is much thicker than the mean free path, and doesn't depend on that path. Both are means over the current's directions in the face, unless one is named. A point defect's cross-section is the rise in drift_lost over the flat bare face's, times the area for each defect. The atoms are frozen. Left out are roughness on scales beyond the cell, any conduction by surface states or by a covering layer itself, collisions while an electron lingers at the face, and a thin film's own quantised bands. This method missed its lab check. The main method differed from 14 measured rises in resistivity of thin single-crystal films, of 6 elemental metals, by a factor of 1.8 on average (all too low), with a guessed roughness or cover and the other face diffuse. In the one magnet it was over fourfold too low. It differed from 12 measured effects of covering or roughening a face by a factor of 2.0 on average, and on differences between one metal's covers did hardly better than predicting none. Nearly all of those measurements are from one laboratory. No compound has a firm check. Earlier calculations of scattering at faces missed too. For adsorbates in eight small cells, a cutoff of 570 eV, a thicker slab and a denser self-consistent mesh each moved drift_lost by at most 1.5%, four times the summed k-points by at most 3% (but one bare face's by 7%), and a deeper and finer relaxation by at most 6%. Cells 1.5 times as wide moved it by at most 3% for four rough faces and by +13% for an oxidised one, and raised four lone adsorbates' cross-sections by 0 to 23%. A smearing of 0.2 eV can itself change a face's reflections. Quantum wave packets, in tight-binding models fitted to DFT, were run on wide unrelaxed films 4 to 10 nm thick, with a lifetime of 15 fs. Their rise over the bulk's resistivity was the following multiple of this model's for the same finite film: 1.07 to 1.4 for rough Cu(111) and Cu(100), 1.4 to 1.6 for rough Rh(111), 1.6 to 2.4 for rough Mo(100), 0.8 to 0.9 for flat Cu(111), 1.2 to 1.3 for flat Rh(111), and 1.6 to 1.9 for flat Mo(100). On flat Cu(100) they gave a rise of 2 to 4%, where this model gives under 0.5%."], "members": [{"member": "Cu(111)"}, {"member": "Cu(100)"}]}]}